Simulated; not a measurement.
{"formula": "WMoTeSe3", "space_group": "P-6m2", "property": "dielectric response", "method": {"name": "r²SCAN perturbation theory for the field, and r²SCAN+rVV10 finite displacements for the vibrations, at 0 K", "program": "dft", "known_error": "In our tests against measurements, in r²SCAN, electronic permittivities over 5, in transition metals' compounds, were typically 16% too high (12 crystals), and static ones under 20 in those compounds were 13% off (10, mostly measured at room temperature)."}, "notes": ["In our tests on crystals that have gaps under 1.5 eV and no Pb or Bi, the electronic permittivity was up to 40% off.", "The indices and the reflectance, at normal incidence, hold well below the gap and above the vibrations, and the polarisability is by Clausius and Mossotti's relation. A single permittivity is a mean over directions, and the single index and the reflectance follow from the mean electronic permittivity. The principal indices are listed lowest first, and the birefringence is their spread.", "Tensors have x along a and y in the plane of a and b, and a Born tensor is that of the atom at its site's listed position, with a row for each direction of the field. An element's sites are numbered in the structure's order.", "The listed frequencies are harmonic, at Γ and transverse, with each degenerate set given once. Stability away from Γ wasn't calculated.", "The static permittivity is for a cell that keeps its shape, so it leaves out any part from a piezoelectric strain.", "The values leave out spin–orbit coupling.", "The remaining notes are on the crystal's structure and ground state.", "Without spin–orbit coupling, a narrow gap in r²SCAN+rVV10 of a compound of Sb, Te, Hg or Tl can be too wide as well as too narrow."], "caution": "Some of these results are doubtful; see the notes after them.", "structure": {"cell": {"a": 3.356, "c": 26.845}, "sites": [["W", "2g", 0, 0, 0.2426], ["Mo", "1c", "1/3", "2/3", 0], ["Mo", "1d", "1/3", "2/3", 0.5], ["Te", "2g", 0, 0, 0.4304], ["Se", "2g", 0, 0, 0.0611], ["Se", "2h", "1/3", "2/3", 0.1813], ["Se", "2h", "1/3", "2/3", 0.304]], "relaxed_in": "r²SCAN+rVV10", "starting_structure": "a calculated one from the Alexandria database"}, "values": {"static_permittivity": 13.8, "electronic_permittivity": 13.3, "ionic_permittivity": 0.46, "refractive_index": 3.65, "principal_refractive_indices": [2.64, 4.064, 4.064], "birefringence": 1.424, "reflectance_below_the_gap": 0.325, "electronic_polarisability_Å3_per_formula_unit": 25.1, "static_permittivity_tensor": [[17.2, 0, 0], [0, 17.2, 0], [0, 0, 7.03]], "electronic_permittivity_tensor": [[16.5, 0, 0], [0, 16.5, 0], [0, 0, 6.97]], "born_charges_e": [{"site": "W", "mean": -0.93, "tensor": [[-1.03, 0, 0], [0, -1.03, 0], [0, 0, -0.72]]}, {"site": "Mo1", "mean": -1.32, "tensor": [[-1.56, 0, 0], [0, -1.56, 0], [0, 0, -0.83]]}, {"site": "Mo2", "mean": -2.44, "tensor": [[-3.25, 0, 0], [0, -3.25, 0], [0, 0, -0.82]]}, {"site": "Te", "mean": 1.22, "tensor": [[1.62, 0, 0], [0, 1.62, 0], [0, 0, 0.4]]}, {"site": "Se1", "mean": 0.67, "tensor": [[0.78, 0, 0], [0, 0.78, 0], [0, 0, 0.44]]}, {"site": "Se2", "mean": 0.46, "tensor": [[0.52, 0, 0], [0, 0.52, 0], [0, 0, 0.33]]}, {"site": "Se3", "mean": 0.47, "tensor": [[0.51, 0, 0], [0, 0.51, 0], [0, 0, 0.38]]}], "infrared_active_frequencies_cm-1": [17, 23, 28, 39, 173, 242, 243, 251, 281, 297, 303, 349], "permittivity_that_each_adds": [0.0, 0.0, 0.0, 0.0, 0.0, 0.3, 0.07, 0.0, 0.06, 0.01, 0.01, 0.01], "other_optical_frequencies_cm-1": [16, 26, 120, 166, 173, 177, 243, 244, 251, 303], "highest_polar_longitudinal_frequency_cm-1": 350}, "ground_state": {"method": "r²SCAN+rVV10", "program": "dft", "energy_above_hull_meV_per_atom": 26, "magnetic_order": "none"}, "notes_on_the_results": {"notes": ["The least direct gap is only 0.74 eV in r²SCAN+rVV10, whose gaps are usually too narrow, so the electronic permittivity and the figures that grow with it may be too large. In our tests r²SCAN's ε∞ was 7% above measurement in GaAs, but 29% in Cu₂O, whose band edge has d states.", "Of the 0.46 that the ions add to the mean permittivity, 0.30 comes from the vibration at 242 cm⁻¹ (kinetic energy 72% Mo and 27% Te), 0.07 from that at 243 cm⁻¹ (54% Se and 46% W) and 0.06 from that at 281 cm⁻¹ (62% Mo and 38% Se). The polar vibrations' mean frequency, weighted by what each adds and taken over inverse squares, is 249 cm⁻¹. That leaves out those under 242 cm⁻¹, which together add under 0.01.", "The lowest optical vibration's kinetic energy is 54% W and 46% Se, and the highest one's 62% Mo and 38% Se.", "The lowest frequency is too near zero to tell whether the crystal would distort, since for such a vibration a real one under 20 cm⁻¹ can't be told from an imaginary one."]}, "run_times": {"this_property": ["r²SCAN+rVV10 finite-difference Γ-point phonons with their ground state (12 atoms, 242 k-points): 4.2 min on 16 vCPUs (Intel Xeon).", "r²SCAN DFPT permittivity and Born charges with their ground state (12 atoms, 242 k-points, further k-points of its own for the field's response): 70 s on 16 vCPUs (Intel Xeon).", "Together these used 85 vCPU-minutes."]}}